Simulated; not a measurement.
{"property": "hyperfine couplings of a paramagnetic defect, as ESR and ENDOR would see them", "host": "Hf₀.₅Zr₀.₅O₂ in hafnia's polar orthorhombic form, with Hf and Zr in alternate (001) planes", "formula": "HfZrO4", "defect": "Mg on a site of Hf next to W on a site of Hf", "symbol": "Mg_Hf–W_Hf", "charge": 1, "spin_S": "1/2", "method": "Every coupling is calculated by DFT, and not measured, in the plane-wave PAW program VASP 6.6.1 (a patched build), with the tensors as in Szász, Hornos, Marsman and Gali (Phys. Rev. B 88, 075202). Each is under its method's name: the screened hybrid HSE06; DD-PBE0, an unscreened hybrid with a share of 1/ε∞ = 0.205 of exact exchange (with ε∞ from r²SCAN in our DFT code); the meta-GGA r²SCAN; or the GGA PBEsol. With less exact exchange a trapped carrier tends to spread further. The cell has 144 sites, on r²SCAN's lattice from our DFT code, with the Γ point alone, a cutoff of 405 eV and the PAW files Hf_sv, Mg_pv, O, W_sv_GW and Zr_sv_GW. The starting structure and the spin came from an earlier search over sites, shapes and spins, in r²SCAN and HSE06 in our DFT code. HSE06 relaxed it at that spin, aiming at forces under 0.05 eV/Å. Each method was then made self-consistent at that one structure and spin, from HSE06's orbitals. The contact term includes VASP's perturbative term for the core's polarisation at O, which VASP finds with a GGA's potential in every method. It leaves out the frozen core's polarisation at Hf, Mg, W and Zr. No quadrupole coupling is given for Hf, as the field gradient there depends too much on the PAW file or on spin–orbit coupling. The calculation is scalar-relativistic, with no spin–orbit coupling, and so has no g shift and no orbital term. It has no vibrations either. Nuclear spins, moments and abundances are from EasySpin's table, after Stone (IAEA INDC(NDS)-0658 and 0650).", "lab_check": "For nuclei other than transition-metal guests' own, the method passed its check against 73 measured couplings of 45 centres: HSE06's median error in a coupling's size was 7%, with 65 within 30%. DD-PBE0's was 7%, r²SCAN's 10% and PBEsol's 19%. HSE06's median error in 16 measured quadrupole couplings' sizes was 8%, and 58 of 71 centres had the point group of their source's model. Signs weren't checked, and many of the measured values were read from abstracts or from others' tables. Another 8 measured centres have no finished calculation.", "known_error": "In tests in HSE06 on a few centres, the largest coupling of the atom with the most spin changed by up to 7% in a cell twice as large (5 centres, in SiC, AlN, Si₃N₄ and HfO₂), by up to 3% with a higher cutoff and finer grids (9 centres), and by under 1% when relaxed further (10). In the first two of those tests, weaker couplings changed by up to 11% and 6%. All of those were at the Γ point. For five more centres in smaller cells of InGaZnO₄, In₂O₃ and ZnO, three of them at a mean-value point, the higher cutoff and finer grids changed none by over 4%. In narrower gaps the spin reaches further, and the errors are larger: for Se⁺ in Si, in PBEsol, 512 sites on a mesh changed the nearest Si's coupling by about 20%, and a weaker one by over a factor of two. Each PAW file was tested on a few small radicals or free ions, against all-electron X2C in PySCF in the same functional, with the coupling's operator by our own code. Each isotope below has VASP's error in a for the worst test with s-like spin, and for the worst with pure p or d spin, whose a comes from polarisation alone, where there was such a test. Those errors are percentages of the all-electron HSE06 value, and a positive one lies on the side away from zero. With p or d spin, much of r²SCAN's and PBEsol's difference from HSE06 in a is this error in the core's treatment, so b and the atoms' spins compare the functionals more fairly. The field gradients weren't tested in that way. Quadrupole couplings of B, Zn, Ga, Ge and In may be somewhat off. Searching 61 defects again, with three times the random moves, found a lower state at 7 of their 183 stable charges (4%).", "definitions": "Couplings are for H = S·A·I, with the state's whole spin S, and include the sign of the isotope's magnetic moment. The isotropic part a is the contact term. The axial part b is half of the dipolar principal value of largest size, so an axial tensor has a + 2b along its axis and a − b across it. At g = 2, 28.0 MHz splits a line by 1 mT. Vzz is the electric field gradient's principal value of largest size, and η is |Vxx − Vyy|/|Vzz|. In the methods other than HSE06, b and Vzz are from the principal values whose axes lie nearest to HSE06's. An atom's spin is the net spin, in electrons, of all the space that is nearer to it than to any other atom, so a vacancy's is shared among its neighbours. The parts by angular momentum are those within its PAW sphere, which misses much of a diffuse orbital and can take in some of a neighbour's. Places are in Å from the defect's middle. They and the axes are in the Cartesian frame of the primitive cell below. A small v is a vacancy.", "notes": ["No a is given in r²SCAN for W. In the other methods it may be well off too, through the PAW file. ", "A small a of Zr is rough, and wasn't used in finding the point group. The couplings were calculated with VASP's fine grid doubled. "], "structure_in_HSE06": {"in_words": "One Mg lies on a 7-fold site of Hf, with 7 O at 2.03 to 2.49 Å. One W lies on a 7-fold site of Hf, with 7 O at 1.77 to 2.27 Å. Those two atoms are 3.88 Å apart.", "atoms_as_element_x_y_z_spin": ["Mg -1.33 -1.41 0.07 0.00", "W 1.33 1.41 -0.07 0.00", "O 0.54 -0.01 -0.78 0.01", "O 2.18 2.65 -1.28 0.00", "O 1.80 0.47 1.56 0.00", "O 0.09 2.37 1.08 0.00", "O 3.03 0.49 -0.69 0.00", "O -2.76 -2.31 1.21 0.00", "O -2.19 0.30 -0.80 0.88", "O -0.78 -0.28 1.79 0.01", "O -0.06 -2.69 1.23 0.00", "O -0.21 -2.57 -1.35 0.00", "O 2.60 2.76 1.15 0.00", "O -0.32 2.36 -1.31 0.02", "O -2.97 -2.34 -1.39 0.02"]}, "spin_on_all_atoms_by_element": {"HSE06": {"Hf": -0.01, "Mg": 0.0, "O": 1.03, "W": 0.0, "Zr": -0.02}, "DD-PBE0": {"Hf": -0.01, "Mg": 0.0, "O": 1.03, "W": 0.0, "Zr": -0.02}, "r²SCAN": {"Hf": -0.01, "Mg": -0.01, "O": 1.04, "W": 0.0, "Zr": -0.02}, "PBEsol": {"Hf": -0.01, "Mg": 0.0, "O": 1.03, "W": 0.0, "Zr": -0.02}}, "isotopes": {"²⁵Mg": {"I": "5/2", "γ/2π_MHz/T": -2.608, "Q_barn": 0.199, "natural_abundance_percent": 10.0, "tests_on_radicals": {"with s-like spin": {"all_electron_a_in_HSE06_MHz": -177, "VASP's_error_percent": {"HSE06": 0, "r²SCAN": -6, "PBEsol": 0}}, "VASP's_error_in_b_in_HSE06_percent": 1}}, "¹⁸³W": {"I": "1/2", "γ/2π_MHz/T": 1.796, "natural_abundance_percent": 14.31, "tests_on_radicals": {"with pure d spin": {"all_electron_a_in_HSE06_MHz": -355, "VASP's_error_percent": {"HSE06": 28, "r²SCAN": 46, "PBEsol": 16}}}}, "¹⁷O": {"I": "5/2", "γ/2π_MHz/T": -5.774, "Q_barn": -0.0256, "natural_abundance_percent": 0.038, "tests_on_radicals": {"with s-like spin": {"all_electron_a_in_HSE06_MHz": -275, "VASP's_error_percent": {"HSE06": 3, "r²SCAN": 15, "PBEsol": 6}}, "with pure p spin": {"all_electron_a_in_HSE06_MHz": -58.8, "VASP's_error_percent": {"HSE06": 5, "r²SCAN": 69, "PBEsol": 19}}, "VASP's_error_in_b_in_HSE06_percent": 2}}, "¹⁷⁷Hf": {"I": "7/2", "γ/2π_MHz/T": 1.728, "Q_barn": 3.37, "natural_abundance_percent": 18.6, "tests_on_radicals": {"with pure d spin": "none", "with s-like spin": {"all_electron_a_in_HSE06_MHz": 511, "VASP's_error_percent": {"HSE06": 10, "r²SCAN": 10, "PBEsol": 12}}, "VASP's_error_in_b_in_HSE06_percent": -7}}, "⁹¹Zr": {"I": "5/2", "γ/2π_MHz/T": -3.975, "Q_barn": -0.176, "natural_abundance_percent": 11.22, "tests_on_radicals": {"with pure d spin": {"all_electron_a_in_HSE06_MHz": 241, "VASP's_error_percent": {"HSE06": 16, "r²SCAN": 58}}, "with s-like spin": {"all_electron_a_in_HSE06_MHz": -255, "VASP's_error_percent": {"HSE06": -12, "r²SCAN": -9, "PBEsol": -10}}, "VASP's_error_in_b_in_HSE06_percent": 0}}}, "about_the_shells": "No symmetry was imposed on the runs. The approximate point group has those of the crystal's operations that keep the nearby atoms within 0.07 Å (0.2 Å in a flexible network, if its bonds match), and the main spins and their couplings within 15%, in HSE06 or on a mesh if one was run. Spins and tensors are averaged over it, since the supercell and its k-point often have less symmetry than the defect. Where they split like nuclei by more than that, the group found is too low. A shell is the nuclei of one element that lie about as far from the defect's middle and whose principal values match within about 5% of the largest, by symmetry or by chance. Its values are their mean, and its place, neighbours and axis are those of one of them. Only the defect's own atoms, those with the most spin and the most strongly coupled are given, and none that lies nearly as close to the defect's image in the next cell. The values are for one frozen structure, whose spin can be gathered on fewer atoms than ESR finds. A real centre that hops or tunnels between like distortions shows their average, and one on another of the host's sites may differ.", "approximate_point_group": "C1", "shells": [{"nucleus": "²⁵Mg", "count": 1, "role": "the defect's own", "place_Å": "-1.33 -1.41 0.07", "from_the_nearest_atom_with_the_most_spin_Å": 2.1, "neighbours": "6 O at 2.03 to 2.38 Å", "spin_on_each_atom": {"HSE06": -0.004, "DD-PBE0": -0.004, "r²SCAN": -0.005, "PBEsol": -0.004}, "spin_in_its_sphere_in_HSE06": {"s": -0.001, "p": -0.001}, "isotropic_a_MHz": {"HSE06": 2.88, "DD-PBE0": 2.82, "r²SCAN": 2.82, "PBEsol": 2.74}, "axial_b_MHz": {"HSE06": -0.25, "DD-PBE0": -0.25, "r²SCAN": -0.2, "PBEsol": -0.2}, "principal_values_in_HSE06_MHz": [3.15, 3.11, 2.37], "axis_of_b_in_HSE06": "-0.43 0.81 -0.41", "quadrupole_coupling_eQVzz/h_MHz": {"HSE06": 4.32, "DD-PBE0": 4.35, "r²SCAN": 4.62, "PBEsol": 4.66}, "η_in_HSE06": 0.17}, {"nucleus": "¹⁸³W", "count": 1, "role": "the defect's own", "place_Å": "1.33 1.41 -0.07", "from_the_nearest_atom_with_the_most_spin_Å": 3.77, "neighbours": "7 O at 1.77 to 2.27 Å", "spin_on_each_atom": {"HSE06": 0.0, "DD-PBE0": 0.0, "r²SCAN": 0.0, "PBEsol": -0.001}, "isotropic_a_MHz": {"HSE06": -0.66, "DD-PBE0": -0.71, "PBEsol": -1.09}, "axial_b_MHz": {"HSE06": -0.11, "DD-PBE0": -0.12, "r²SCAN": -0.12, "PBEsol": -0.1}, "principal_values_in_HSE06_MHz": [-0.89, -0.59, -0.52], "axis_of_b_in_HSE06": "0.10 -0.37 0.93"}, {"nucleus": "¹⁷O", "count": 1, "role": "the one with the most spin in HSE06", "place_Å": "-2.19 0.30 -0.80", "neighbours": "1 Mg at 2.10 Å, 1 Hf at 2.28 Å and 1 Zr at 2.28 Å", "spin_on_each_atom": {"HSE06": 0.877, "DD-PBE0": 0.859, "r²SCAN": 0.811, "PBEsol": 0.658}, "spin_in_its_sphere_in_HSE06": {"s": 0.012, "p": 0.696}, "isotropic_a_MHz": {"HSE06": -48.3, "DD-PBE0": -44.8, "r²SCAN": -97.7, "PBEsol": -26.0}, "core's_part_of_a_in_HSE06_MHz": 110, "axial_b_MHz": {"HSE06": -129, "DD-PBE0": -127, "r²SCAN": -121, "PBEsol": -96.2}, "principal_values_in_HSE06_MHz": [-306, 81.3, 80.0], "axis_of_b_in_HSE06": "0.69 0.59 0.42", "quadrupole_coupling_eQVzz/h_MHz": {"HSE06": -14.9, "DD-PBE0": -14.6, "r²SCAN": -13.7, "PBEsol": -10.3}, "η_in_HSE06": 0.03}, {"nucleus": "¹⁷O", "count": 1, "place_Å": "-4.78 -0.25 -0.79", "from_the_nearest_atom_with_the_most_spin_Å": 2.64, "neighbours": "2 Hf at 2.02 to 2.20 Å and 1 Zr at 2.16 Å", "spin_on_each_atom": {"HSE06": 0.053, "DD-PBE0": 0.059, "r²SCAN": 0.071, "PBEsol": 0.097}, "spin_in_its_sphere_in_HSE06": {"s": 0.002, "p": 0.048}, "isotropic_a_MHz": {"HSE06": -10.2, "DD-PBE0": -9.72, "r²SCAN": -13.4, "PBEsol": -7.25}, "core's_part_of_a_in_HSE06_MHz": 7.91, "axial_b_MHz": {"HSE06": -9.55, "DD-PBE0": -10.4, "r²SCAN": -12.3, "PBEsol": -15.4}, "principal_values_in_HSE06_MHz": [-29.3, -0.74, -0.58], "axis_of_b_in_HSE06": "1.00 -0.04 -0.01", "quadrupole_coupling_eQVzz/h_MHz": {"HSE06": 1.79, "DD-PBE0": 1.75, "r²SCAN": 1.66, "PBEsol": 1.58}, "η_in_HSE06": 0.66}, {"nucleus": "¹⁷⁷Hf", "count": 1, "place_Å": "-3.99 1.45 -0.02", "from_the_nearest_atom_with_the_most_spin_Å": 2.28, "neighbours": "7 O at 2.02 to 2.28 Å", "spin_on_each_atom": {"HSE06": -0.011, "DD-PBE0": -0.011, "r²SCAN": -0.012, "PBEsol": -0.01}, "spin_in_its_sphere_in_HSE06": {"p": -0.001, "d": -0.01}, "isotropic_a_MHz": {"HSE06": -14.7, "DD-PBE0": -14.4, "r²SCAN": -15.3, "PBEsol": -13.5}, "axial_b_MHz": {"HSE06": -0.85, "DD-PBE0": -0.82, "r²SCAN": -0.86, "PBEsol": -0.63}, "principal_values_in_HSE06_MHz": [-16.4, -14.3, -13.4], "axis_of_b_in_HSE06": "0.75 -0.57 -0.33"}, {"nucleus": "¹⁷O", "count": 1, "place_Å": "-3.39 0.42 -3.33", "from_the_nearest_atom_with_the_most_spin_Å": 2.8, "neighbours": "2 Zr at 2.04 to 2.12 Å and 1 Hf at 2.16 Å", "spin_on_each_atom": {"HSE06": 0.023, "DD-PBE0": 0.024, "r²SCAN": 0.028, "PBEsol": 0.034}, "spin_in_its_sphere_in_HSE06": {"s": 0.001, "p": 0.021}, "isotropic_a_MHz": {"HSE06": -5.36, "DD-PBE0": -5.1, "r²SCAN": -6.35, "PBEsol": -3.94}, "core's_part_of_a_in_HSE06_MHz": 3.44, "axial_b_MHz": {"HSE06": -4.39, "DD-PBE0": -4.64, "r²SCAN": -5.13, "PBEsol": -5.65}, "principal_values_in_HSE06_MHz": [-14.1, -1.02, -0.91], "axis_of_b_in_HSE06": "0.37 -0.01 0.93", "quadrupole_coupling_eQVzz/h_MHz": {"HSE06": 2.13, "DD-PBE0": 2.1, "r²SCAN": 2.01, "PBEsol": 1.88}, "η_in_HSE06": 0.81}, {"nucleus": "¹⁷O", "count": 1, "place_Å": "-2.97 -2.34 -1.39", "from_the_nearest_atom_with_the_most_spin_Å": 2.81, "neighbours": "2 Zr at 2.06 to 2.18 Å, 1 Hf at 2.07 Å and 1 Mg at 2.38 Å", "spin_on_each_atom": {"HSE06": 0.021, "DD-PBE0": 0.023, "r²SCAN": 0.027, "PBEsol": 0.031}, "spin_in_its_sphere_in_HSE06": {"s": 0.001, "p": 0.019}, "isotropic_a_MHz": {"HSE06": -5.8, "DD-PBE0": -5.47, "r²SCAN": -6.66, "PBEsol": -2.94}, "core's_part_of_a_in_HSE06_MHz": 3.14, "axial_b_MHz": {"HSE06": -4.09, "DD-PBE0": -4.34, "r²SCAN": -4.92, "PBEsol": -5.17}, "principal_values_in_HSE06_MHz": [-14.0, -1.76, -1.67], "axis_of_b_in_HSE06": "0.38 0.91 0.14", "quadrupole_coupling_eQVzz/h_MHz": {"HSE06": -1.21, "DD-PBE0": -1.25, "r²SCAN": -1.38, "PBEsol": -1.32}, "η_in_HSE06": 0.55}, {"nucleus": "⁹¹Zr", "count": 1, "place_Å": "-1.63 1.43 -2.70", "from_the_nearest_atom_with_the_most_spin_Å": 2.28, "neighbours": "7 O at 2.02 to 2.28 Å", "spin_on_each_atom": {"HSE06": -0.011, "DD-PBE0": -0.011, "r²SCAN": -0.012, "PBEsol": -0.011}, "spin_in_its_sphere_in_HSE06": {"s": -0.002, "p": -0.001, "d": -0.008}, "isotropic_a_MHz": {"HSE06": 10.3, "DD-PBE0": 9.84, "r²SCAN": 9.89, "PBEsol": 8.68}, "axial_b_MHz": {"HSE06": -0.31, "DD-PBE0": -0.28, "r²SCAN": -0.3, "PBEsol": -0.06}, "principal_values_in_HSE06_MHz": [10.8, 10.5, 9.69], "axis_of_b_in_HSE06": "-0.42 0.74 0.52", "quadrupole_coupling_eQVzz/h_MHz": {"HSE06": -34.3, "DD-PBE0": -33.9, "r²SCAN": -32.0, "PBEsol": -29.3}, "η_in_HSE06": 0.14}], "agreement_between_methods": {"about": "Each is against HSE06. The overlap is 1 − Σ|s − s′|/Σ(|s| + |s′|) over all atoms, and is 1 where their spins are the same. The counts and the mean are over the shells above that have a principal value of 5 MHz or more in HSE06, and the mean is of the changes' sizes, in the principal value whose axis lies nearest to that of HSE06's largest. DD-PBE0 has nearly HSE06's share of exact exchange in this host, so their agreement is little test.", "DD-PBE0": {"overlap_of_the_atoms'_spins": 0.98, "shells_with_the_same_sign_of_a": "6 of 6", "same_strongest_shell": true, "mean_change_in_the_largest_principal_value_percent": 3}, "r²SCAN": {"overlap_of_the_atoms'_spins": 0.94, "shells_with_the_same_sign_of_a": "6 of 6", "same_strongest_shell": true, "mean_change_in_the_largest_principal_value_percent": 14}, "PBEsol": {"overlap_of_the_atoms'_spins": 0.79, "shells_with_the_same_sign_of_a": "6 of 6", "same_strongest_shell": true, "mean_change_in_the_largest_principal_value_percent": 16}}, "host_crystal": {"space_group": "Pc", "primitive_cell_Å": ["0.0000 5.0511 0.0000", "-0.0077 0.0000 5.0781", "5.2654 0.0000 -0.0080"], "supercell_matrix": [[-2, 1, -1], [1, -2, -1], [-1, -2, 1]], "nearest_image_Å": 12.5}, "run_times": ["a rough start in PBEsol or PBEsol+U, an HSE06 relaxation, and the couplings in HSE06 and then in the three other methods, in VASP (144 atoms): 13,400 s on 16 vCPUs (AMD EPYC)."]}